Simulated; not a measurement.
{"formula": "AgGaO2", "space_group": "R-3m", "property": "point defect", "of": {"defect": "O vacancy"}, "method": {"name": "r²SCAN supercell at one k-point, searched from several starting structures in PBEsol, corrected for its size, and set against HSE06's band edges, with the energies of the states that are stable or nearly so from a larger supercell of 140 atoms", "program": "VASP 6.6.1, with our DFT code for the band edges and the permittivity, and pydefect 0.10.1 for the correction", "known_error": "Seven anion vacancies' levels were 0.6 eV from measured ones on average; formation energies were 0.5 eV off for Schottky and Frenkel pairs, nearly all in halides, and a like calculation of neutral oxygen vacancies was 0.8 eV off; those tests had no larger supercell."}, "notes": ["Charges from +2 to 0 were calculated, in a supercell of 72 atoms whose images lie 9.7 Å apart. There, at one mean-value k-point, away from Γ, VASP relaxed seven defect structures with PBEsol, and then, with r²SCAN, the best at each charge that the defect held. A relaxation stops, often at its first step in the second functional, once it is predicted to gain under 4 meV more in the first or 8 meV in the second, and that gain is counted. One that runs out of steps may have up to 50 meV left. The size correction (after Kumagai and Oba) uses a static permittivity of 8.3 to 11.8 by axis.", "The remaining notes are on the crystal's structure and ground state.", "r²SCAN puts Cu's and Ag's filled d levels too high, so such a compound's gap is typically 0.8 to 1.5 eV too narrow, and can close."], "caution": "Some of these results are doubtful; see the notes after them.", "structure": {"cell": {"a": 2.984, "c": 18.626}, "sites": [["Ag", "3a", 0, 0, 0], ["Ga", "3b", 0, 0, 0.5], ["O", "6c", 0, 0, 0.1128]], "relaxed_in": "r²SCAN", "starting_structure": "a calculated one from the Open Quantum Materials Database"}, "values": {"host_band_gap_eV": 2.02, "stable_charges": [2, 1, 0], "further_charges_may_be_stable": true, "transition_levels": [{"charges": "+2/+1", "above_valence_band_eV": 0.91, "below_conduction_band_eV": 1.11}, {"charges": "+1/0", "above_valence_band_eV": 1.29, "below_conduction_band_eV": 0.72}], "formation_energy_with_fermi_level_at_valence_band_top_eV": {"+2": 0.93, "+1": 1.83, "0": 3.13}, "formation_energy_with_fermi_level_in_mid_gap_eV": 2.84, "growth_for_these_energies": {"chemical_potentials_from_elements_at_0_K_eV": {"O": -0.95}, "in_equilibrium_with": ["elemental Ag", "solid Ga₂O₃ from the Materials Project"]}, "unpaired_electrons": {"+2": 0, "+1": 1, "0": 0}, "capture_of_a_carrier": {"charge_before": 2, "captures": "electron", "zero_phonon_line_eV": 1.11, "relaxation_energy_eV": 0.34, "mean_phonon_energy_meV": 42, "huang_rhys_factor": 8.2, "classical_barrier_to_nonradiative_capture_eV": 0.44, "emission_peak_if_radiative_eV": 0.77, "emission_width_at_300_K_eV": 0.34}}, "ground_state": {"method": "r²SCAN", "program": "our DFT code", "energy_above_hull_meV_per_atom": 0, "magnetic_order": "none"}, "notes_on_the_results": {"notes": ["Aligned by the mean electrostatic potential, HSE06's valence-band top lies 0.67 eV below r²SCAN's, and its conduction-band bottom 0.26 eV above r²SCAN's, whose gap is 1.09 eV with the supercell's settings. Unless it is said below, a deep level stays put while those edges move, so its depth changes by that edge's shift.", "With r²SCAN, VASP also relaxed the states that are stable or nearly so in a larger supercell, of 140 atoms whose images lie 12.9 Å apart, and corrected them likewise. That changed their energies by +0.04 eV at +2, −0.04 eV at +1 and −0.06 eV at 0. The results include those changes, while the structures, the relaxation that follows a capture and any other state's energy are the first cell's. Counting from the valence-band top, the first cell alone gave (+2/+1) at 0.98 eV; (+1/0) at 1.32 eV.", "At a charge of +2, its 3 nearest Ga (at first 1.99 Å away) move about 0.2 Å outwards, and its nearest Ag (at first 2.10 Å away) moves about 0.05 Å inwards. At a charge of +1, with one unpaired electron, its 3 nearest Ga (at first 1.99 Å away) move about 0.15 Å outwards, and its nearest Ag (at first 2.10 Å away) moves about 0.2 Å inwards. At a charge of 0, its 3 nearest Ga (at first 1.99 Å away) move about 0.05 Å outwards, and its nearest Ag (at first 2.10 Å away) moves about 0.6 Å inwards.", "By these energies the crystal can't form from O₂ at 1000 K and 1 bar (−1.10 eV for O), so the growth that needs the least of that gas is taken, whether or not it is the best.", "At a charge of +2 the defect can capture an electron from the conduction-band bottom, which frees 1.11 eV. The atoms then move, by 2.4 amu^½ Å in mass-weighted distance, and give 0.34 eV to phonons, so the emission peaks at 0.77 eV. Of that relaxation, 0.15 eV is the correction for the cell's size, mostly for the ions' polarisation beyond it. The motion and its forces are only those within the cell. By the forces that set off that motion, the phonons' mean energy is 42 meV, and so the Huang–Rhys factor is 8.2. That makes the band 0.28 eV wide at half its height in the cold, and 0.34 eV at 300 K. The two states' parabolas cross 0.44 eV up, which is the classical barrier to capture without light. Any error in HSE06's gap passes into these energies. Stiff modes rule the phonons' mean energy, so the Huang–Rhys factor is a lower bound. In our tests in GaN, this method's emission peaks were 0.15 to 0.9 eV too low.", "No run was made at a negative charge, since the search stops where PBEsol shows no level of the defect's own for more electrons, so such a state isn't ruled out."]}, "run_times": {"this_property": ["Our DFT code, r²SCAN single point (4 atoms, 256 k-points): 5 s on 4 vCPUs (AMD EPYC).", "Our DFT code, HSE06 single point with band energies (4 atoms, 432 k-points, bands at 1 k-point): 19 s on 16 vCPUs (AMD EPYC).", "Our DFT code, r²SCAN single point with band energies (4 atoms, 400 k-points, bands at 4 k-points): 6 s on 4 vCPUs (AMD EPYC).", "Our DFT code, r²SCAN DFPT Γ-point phonons, permittivity and Born charges with their ground state (4 atoms, 432 k-points, further k-points of its own for the field's response): 28 s on 4 vCPUs (AMD EPYC).", "pydefect, finite-size charge corrections, 10 runs: 2 to 6 s each on 4 vCPUs (AMD EPYC), summing to 30 s.", "Its runs, timed or not, include those on the perfect crystal, and any on an element, but not those behind its hull of competing phases."]}}